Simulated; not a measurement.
{"formula": "C2H7N4SBr", "space_group": "P-1", "property": "spin–orbit splittings at the band edges", "method": {"name": "r²SCAN with spin–orbit coupling", "program": "dft", "known_error": "In our tests on 11 semiconductors with no atom heavier than tellurium, r²SCAN's split-off energies were typically 5% under the measured ones (in Carrier and Wei, arXiv:cond-mat/0403409), while its gaps are usually too narrow, and its spin splittings have had only one test against measurement (Sakano et al., arXiv:1205.3005)."}, "notes": ["The bands, and so the gap, were made self-consistent with spin–orbit coupling, with no atom moved.", "The crystal has an inversion, which with time reversal keeps every level twofold, so no band's spins are split.", "Coordinates of k are in the reciprocal axes of the conventional cell.", "The remaining notes are on the crystal's structure and ground state.", "In a crystal of molecules, the gap in r²SCAN+rVV10 was typically 35 to 45% narrower than by G₀W₀ in our tests."], "caution": "The crystal's structure or ground state is in some doubt; see the notes after the results.", "values": {"r²SCAN_gap_without_the_coupling_eV": 3.45, "r²SCAN_gap_with_the_coupling_eV": 3.42, "valence_top_at": "zone-boundary point k = (0, 0.5, −0.5)", "conduction_bottom_at": "zone-boundary point k = (−0.5, 0.5, 0.5)", "valence_spin_splitting_meV": 0, "valence_spin_splitting_coefficient_α_eV_Å": 0, "conduction_spin_splitting_meV": 0, "conduction_spin_splitting_coefficient_α_eV_Å": 0}, "structure": {"cell": {"a": 4.656, "b": 7.744, "c": 9.314, "alpha": 93.19, "beta": 91.52, "gamma": 103.93}, "sites": [["C", "2i", 0.0501, 0.1399, 0.2369], ["C", "2i", 0.2211, 0.6463, 0.6583], ["H", "2i", 0.058, 0.3871, 0.1754], ["H", "2i", 0.0061, 0.8923, 0.3036], ["H", "2i", 0.1935, 0.9731, 0.6017], ["H", "2i", 0.2293, 0.4473, 0.7929], ["H", "2i", 0.3207, 0.219, 0.0692], ["H", "2i", 0.2824, 0.0001, 0.1175], ["H", "2i", 0.432, 0.4464, 0.6378], ["N", "2i", 0.0642, 0.994, 0.6842], ["N", "2i", 0.023, 0.7001, 0.7482], ["N", "2i", 0.2397, 0.1226, 0.1373], ["N", "2i", 0.3092, 0.5076, 0.703], ["S", "2i", 0.3385, 0.7412, 0.5052], ["Br", "2i", 0.2758, 0.6993, 0.1033]], "relaxed_in": "r²SCAN+rVV10", "starting_structure": "a measured one from the Crystallography Open Database"}, "ground_state": {"method": "r²SCAN+rVV10", "program": "dft", "energy_above_hull_meV_per_atom": 52, "magnetic_order": "none"}, "notes_on_the_results": {"notes": ["Without the coupling, neither edge is a threefold level that lies clear of the other bands, so no split-off energy is given.", "The remaining notes are on the crystal's structure and ground state.", "Its volume ends 6% smaller and its cell's a ends 6% shorter than in the measured structure from which it began. The calculation leaves out thermal and zero-point expansion."]}, "run_times": {"this_property": ["r²SCAN single point (30 atoms, 30 k-points): 12 s on 4 vCPUs (AMD EPYC).", "r²SCAN single point (30 atoms, 120 k-points): 8 s on 16 vCPUs (AMD EPYC).", "r²SCAN single point with band energies, 3 runs (30 atoms, 30 k-points): from 6 s (bands at 15 k-points) to 10 s (bands at 138 k-points) on 16 vCPUs (AMD EPYC), summing to 24 s.", "r²SCAN+SOC single point with band energies (30 atoms, 30 k-points, with a search for the band edges over many further k-points): 16 s on 16 vCPUs (AMD EPYC).", "Together these used 14 vCPU-minutes."]}}